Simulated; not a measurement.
{"material": "amorphous Ti₀.₇Si₀.₃O₁.₄₅N₀.₃₆ on Si", "family": "amorphous insulators on silicon, germanium and other cubic channels", "design": {"channel": "Si", "host": "Ti", "guest": "Si", "share": 0.3, "nitrogen": 0.2}, "what": "one cell of amorphous Ti₀.₇Si₀.₃O₁.₄₅N₀.₃₆", "formula": "Ti28N14O59Si12", "method": "Quenched from the melt with the learned potential PET-MAD, which also gave the vibrations, and relaxed with its cell in r²SCAN (our DFT code). The gap with vibrations is from one snapshot, so its difference from the gap at rest is noisy. A gap is at Γ. It passes over one filled level for every 20 anions, and up to as many empty ones that are spread over fewer than ten atoms. Our DFT code is version 0.2.0, and VASP is version 6.6.1, in our patched build r10. PET-MAD gives forces in two ways, as the gradient of its energy and by a quicker direct prediction, which needn't agree with it. This cell was quenched with the gradient, and the glasses in the method's own check against measurements with the direct forces. The optical permittivity is from r²SCAN in VASP.", "check_against_measurements": {"summary": "This method failed its check, against internal photoemission from one group on 12 channels and photoemission from seven groups on silicon. Between channels, a change in the insulator's conduction edge over the channel's valence edge was 0.68 eV off (root mean square), where 0.5 was allowed and predicting no change gives 0.70. A change of insulator was 0.69 eV off for electrons, against 0.64, and 0.87 for holes, against 0.92. Without silica, both were about twice as far off as predicting no change. Against internal photoemission, the conduction edges of insulators other than silica lay 0.5 eV too low on silicon, on average, and 0.5 eV too high on germanium. Barriers for holes were 0.7 eV too high on average, and Al₂O₃'s and HfO₂'s on silicon 0.9 to 2.3 eV too high. Nine of the alloy channels weren't compared, SiGe among them. The channel's gap, which the barrier for electrons subtracts, is unchecked, as are the density, the permittivity and the bonds.", "properties": {}}, "caveats": ["By our own rule, a cell is partly crystallised if its cations' strongest Bragg peak is over half a perfect crystal's. Glassy ones have 0.15 to 0.4 of it, and some lie between.", "The hybrid's gaps of these glasses can miss those of real films by about 2 eV either way. Silica's is 9.9 eV against a measured 8.9 (Afanas'ev and Stesmans, 2000)."], "quench_ps": 14.1, "partly_crystallised": false, "density_g_cm3": 3.039, "optical_permittivity_zz": 4.272, "gap_ev": {"r2scan": 2.86, "hse06": 3.881, "dielectric_dependent_pbe0": 4.504, "dielectric_dependent_pbe0_with_vibrations": 4.234}, "cations": {"Si": {"anions_around": 4.0, "median_bond_angstrom": 1.644}, "Ti": {"anions_around": 5.071, "median_bond_angstrom": 1.92}}, "largest_force_left_ev_angstrom": 0.039, "structure_from_learned_potential": {"lattice_angstrom": [[11.576, 0.0, 0.0], [0.0, 11.576, 0.0], [0.0, 0.0, 11.576]], "sites_fractional": [["O", 0.0236, 0.8803, 0.5481], ["O", 0.7617, 0.9316, 0.8123], ["O", 0.3917, 0.4555, 0.506], ["Ti", 0.0394, 0.7091, 0.5295], ["Si", 0.2547, 0.9983, 0.4171], ["O", 0.0892, 0.6538, 0.1649], ["N", 0.1531, 0.3803, 0.5604], ["Ti", 0.4343, 0.7671, 0.0126], ["Ti", 0.7248, 0.1533, 0.9737], ["N", 0.4372, 0.3893, 0.1029], ["Si", 0.4923, 0.3107, 0.9936], ["O", 0.3845, 0.7903, 0.6773], ["O", 0.9313, 0.7917, 0.7933], ["Si", 0.5856, 0.9838, 0.1402], ["Ti", 0.465, 0.244, 0.539], ["Si", 0.4805, 0.1416, 0.8226], ["Ti", 0.1501, 0.2242, 0.5384], ["O", 0.3227, 0.6381, 0.412], ["Ti", 0.4497, 0.4162, 0.7401], ["O", 0.5355, 0.1125, 0.5025], ["N", 0.4016, 0.0234, 0.7863], ["O", 0.3138, 0.206, 0.5332], ["Ti", 0.7269, 0.6581, 0.5718], ["Ti", 0.2754, 0.0665, 0.6867], ["O", 0.8899, 0.9992, 0.3887], ["N", 0.8842, 0.7069, 0.5479], ["O", 0.9093, 0.2311, 0.3026], ["Si", 0.7799, 0.2753, 0.3351], ["O", 0.1031, 0.7168, 0.6797], ["O", 0.8798, 0.5896, 0.8449], ["O", 0.9684, 0.0207, 0.7397], ["N", 0.1498, 0.189, 0.7023], ["O", 0.5722, 0.3666, 0.6025], ["O", 0.6181, 0.1329, 0.8477], ["O", 0.483, 0.5662, 0.7423], ["Ti", 0.0268, 0.6439, 0.8074], ["Ti", 0.875, 0.8508, 0.4454], ["N", 0.6587, 0.526, 0.4406], ["O", 0.2911, 0.8057, 0.9504], ["O", 0.626, 0.2767, 0.0299], ["N", 0.6949, 0.7342, 0.7123], ["O", 0.7142, 0.8107, 0.4362], ["Ti", 0.9925, 0.1036, 0.3389], ["O", 0.2307, 0.8683, 0.3684], ["O", 0.3061, 0.7486, 0.1623], ["O", 0.0668, 0.3075, 0.8698], ["N", 0.4916, 0.5215, 0.2747], ["O", 0.3606, 0.0442, 0.3336], ["Ti", 0.1665, 0.7445, 0.062], ["Ti", 0.1456, 0.3728, 0.7321], ["O", 0.094, 0.0871, 0.9678], ["O", 0.0959, 0.8816, 0.0685], ["Ti", 0.7676, 0.5754, 0.9673], ["O", 0.2612, 0.0263, 0.1196], ["O", 0.8538, 0.1346, 0.8668], ["O", 0.4911, 0.7892, 0.8655], ["O", 0.4264, 0.197, 0.944], ["Si", 0.5062, 0.5181, 0.1278], ["Ti", 0.8526, 0.4483, 0.7635], ["O", 0.5477, 0.6738, 0.5512], ["Si", 0.7847, 0.792, 0.8159], ["N", 0.194, 0.9395, 0.7519], ["O", 0.0455, 0.0623, 0.1949], ["Ti", 0.8583, 0.2176, 0.5815], ["N", 0.7685, 0.3101, 0.4799], ["O", 0.6951, 0.1626, 0.3172], ["O", 0.9895, 0.181, 0.5056], ["O", 0.4824, 0.2702, 0.3656], ["O", 0.2488, 0.4217, 0.3165], ["O", 0.7532, 0.7361, 0.9415], ["O", 0.8992, 0.3006, 0.7041], ["Ti", 0.5215, 0.7123, 0.7074], ["Ti", 0.7073, 0.5432, 0.285], ["Ti", 0.3465, 0.8693, 0.8043], ["Ti", 0.4807, 0.5663, 0.4349], ["N", 0.7643, 0.5014, 0.641], ["O", 0.9709, 0.7781, 0.3482], ["Si", 0.6906, 0.4207, 0.5409], ["Ti", 0.5499, 0.1236, 0.3409], ["O", 0.2907, 0.988, 0.5493], ["Si", 0.6272, 0.807, 0.3226], ["O", 0.8625, 0.5686, 0.3046], ["Si", 0.3523, 0.097, 0.1982], ["O", 0.1114, 0.6634, 0.9311], ["O", 0.4886, 0.7901, 0.3484], ["O", 0.6913, 0.0285, 0.0607], ["Si", 0.829, 0.0413, 0.7625], ["Ti", 0.3361, 0.7621, 0.3165], ["O", 0.1505, 0.0928, 0.4034], ["Ti", 0.3844, 0.3591, 0.2591], ["O", 0.8582, 0.5104, 0.0692], ["N", 0.7354, 0.3797, 0.245], ["O", 0.4474, 0.232, 0.7146], ["O", 0.6443, 0.5184, 0.088], ["O", 0.6701, 0.701, 0.2449], ["O", 0.2912, 0.4172, 0.7611], ["O", 0.636, 0.9383, 0.2676], ["Ti", 0.7607, 0.3731, 0.0874], ["O", 0.5067, 0.3931, 0.8802], ["O", 0.8325, 0.2402, 0.0571], ["O", 0.5167, 0.8756, 0.088], ["Ti", 0.0371, 0.1633, 0.8428], ["Ti", 0.0524, 0.8845, 0.7054], ["Si", 0.1229, 0.0186, 0.0875], ["O", 0.7795, 0.0925, 0.643], ["O", 0.7514, 0.43, 0.8883], ["O", 0.4545, 0.6177, 0.0451], ["Ti", 0.2267, 0.4908, 0.452], ["O", 0.0348, 0.4947, 0.7416], ["N", 0.0927, 0.5902, 0.4273], ["N", 0.4968, 0.0935, 0.1779], ["O", 0.3086, 0.2283, 0.2097], ["Ti", 0.0044, 0.6299, 0.2954]]}, "structure_after_r2scan": {"lattice_angstrom": [[11.196, -0.197, 0.061], [-0.197, 12.026, 0.096], [0.061, 0.096, 11.438]], "sites_fractional": [["O", 0.0204, 0.8812, 0.5487], ["O", 0.7537, 0.9263, 0.8104], ["O", 0.3777, 0.4767, 0.5289], ["Ti", 0.0495, 0.7121, 0.5264], ["Si", 0.2533, 0.0003, 0.4281], ["O", 0.0974, 0.6501, 0.1678], ["N", 0.137, 0.3725, 0.5637], ["Ti", 0.4391, 0.7668, 0.0159], ["Ti", 0.7281, 0.1645, 0.9741], ["N", 0.4289, 0.3915, 0.092], ["Si", 0.4886, 0.3151, 0.9852], ["O", 0.3917, 0.8039, 0.6677], ["O", 0.9293, 0.7937, 0.796], ["Si", 0.6028, 0.9781, 0.1375], ["Ti", 0.4654, 0.2317, 0.546], ["Si", 0.4785, 0.136, 0.831], ["Ti", 0.1485, 0.2207, 0.5434], ["O", 0.3314, 0.6404, 0.3935], ["Ti", 0.4433, 0.4309, 0.7261], ["O", 0.5376, 0.1106, 0.4977], ["N", 0.405, 0.013, 0.8096], ["O", 0.313, 0.2329, 0.5088], ["Ti", 0.7288, 0.6511, 0.5686], ["Ti", 0.2763, 0.0655, 0.7075], ["O", 0.8903, 0.9932, 0.3846], ["N", 0.8906, 0.6989, 0.5471], ["O", 0.9211, 0.2379, 0.3041], ["Si", 0.7868, 0.2801, 0.332], ["O", 0.1088, 0.7222, 0.6806], ["O", 0.8679, 0.5974, 0.8295], ["O", 0.9656, 0.0151, 0.7371], ["N", 0.1506, 0.1832, 0.7063], ["O", 0.5611, 0.3628, 0.6026], ["O", 0.6214, 0.1409, 0.8474], ["O", 0.4696, 0.5733, 0.745], ["Ti", 0.0261, 0.6466, 0.805], ["Ti", 0.8864, 0.8501, 0.4412], ["N", 0.6535, 0.5214, 0.4402], ["O", 0.291, 0.8032, 0.9533], ["O", 0.6246, 0.2823, 0.0284], ["N", 0.6934, 0.7325, 0.7076], ["O", 0.7236, 0.802, 0.4319], ["Ti", 0.9907, 0.1053, 0.3377], ["O", 0.2324, 0.8688, 0.3988], ["O", 0.3079, 0.7694, 0.1672], ["O", 0.0609, 0.2966, 0.8735], ["N", 0.4893, 0.5042, 0.2741], ["O", 0.3567, 0.0447, 0.336], ["Ti", 0.1644, 0.7522, 0.0653], ["Ti", 0.1319, 0.3689, 0.736], ["O", 0.0993, 0.0787, 0.9662], ["O", 0.0879, 0.8806, 0.0764], ["Ti", 0.766, 0.5804, 0.9658], ["O", 0.2652, 0.0203, 0.1182], ["O", 0.8564, 0.1276, 0.8662], ["O", 0.4902, 0.7778, 0.8621], ["O", 0.4222, 0.1986, 0.946], ["Si", 0.498, 0.5154, 0.1249], ["Ti", 0.8501, 0.4523, 0.763], ["O", 0.5453, 0.6707, 0.5438], ["Si", 0.7787, 0.7921, 0.8155], ["N", 0.1942, 0.9345, 0.7593], ["O", 0.0456, 0.063, 0.1945], ["Ti", 0.851, 0.2218, 0.586], ["N", 0.7649, 0.3121, 0.4788], ["O", 0.706, 0.165, 0.3112], ["O", 0.982, 0.1794, 0.5096], ["O", 0.4944, 0.2756, 0.3632], ["O", 0.2481, 0.409, 0.3252], ["O", 0.7481, 0.7351, 0.9433], ["O", 0.8931, 0.3101, 0.7039], ["Ti", 0.5177, 0.7155, 0.7009], ["Ti", 0.699, 0.5371, 0.2806], ["Ti", 0.3476, 0.866, 0.8049], ["Ti", 0.4761, 0.565, 0.435], ["N", 0.7565, 0.4996, 0.6401], ["O", 0.9915, 0.7754, 0.3521], ["Si", 0.6866, 0.4185, 0.538], ["Ti", 0.5522, 0.1367, 0.3378], ["O", 0.2984, 0.0179, 0.5596], ["Si", 0.6355, 0.8034, 0.3168], ["O", 0.8582, 0.5757, 0.3017], ["Si", 0.3591, 0.089, 0.1968], ["O", 0.1017, 0.6737, 0.934], ["O", 0.493, 0.8139, 0.3473], ["O", 0.7074, 0.039, 0.0574], ["Si", 0.8233, 0.0369, 0.7634], ["Ti", 0.3379, 0.7754, 0.3233], ["O", 0.1432, 0.085, 0.4123], ["Ti", 0.3846, 0.3528, 0.257], ["O", 0.8636, 0.5217, 0.0647], ["N", 0.7429, 0.3826, 0.241], ["O", 0.4289, 0.2003, 0.7107], ["O", 0.6417, 0.5187, 0.0857], ["O", 0.6543, 0.689, 0.2502], ["O", 0.2834, 0.4107, 0.7598], ["O", 0.6715, 0.9185, 0.2463], ["Ti", 0.7665, 0.38, 0.0794], ["O", 0.5048, 0.3849, 0.862], ["O", 0.8421, 0.2569, 0.0457], ["O", 0.5299, 0.8791, 0.0729], ["Ti", 0.0377, 0.1555, 0.8455], ["Ti", 0.0476, 0.8838, 0.7078], ["Si", 0.1226, 0.0131, 0.089], ["O", 0.7719, 0.0962, 0.6484], ["O", 0.7497, 0.4344, 0.8927], ["O", 0.4467, 0.6216, 0.0562], ["Ti", 0.2184, 0.4807, 0.4575], ["O", 0.0341, 0.4959, 0.7521], ["N", 0.0946, 0.5877, 0.4341], ["N", 0.5085, 0.0761, 0.1823], ["O", 0.3244, 0.2177, 0.2045], ["Ti", 0.0076, 0.6293, 0.2988]]}, "run_times": ["r²SCAN and HSE06 on the channel's crystal in our DFT code (8 atoms): 26 s on 16 vCPUs (Intel Xeon).", "melt and quench of the insulator on the channel with PET-MAD, 10 runs (224 atoms): 439 to 985 s each on 16 vCPUs (AMD EPYC, Intel Xeon).", "r²SCAN relaxation of the stack in our DFT code, 10 runs (224 atoms): 109 to 257 s each on 16 vCPUs (AMD EPYC, Intel Xeon).", "melt, quench and vibrations of the glass with PET-MAD, on its energy's gradient, 6 runs (113 atoms): 3,133 to 3,794 s each on 4 vCPUs (AMD EPYC).", "r²SCAN relaxation of the glass in our DFT code, 6 runs (113 atoms): 239 to 993 s each on 16 vCPUs (AMD EPYC, Intel Xeon).", "levels of the glass in our DFT code, once with HSE06 and twice with dielectric-dependent PBE0, 6 runs (113 atoms): 463 to 808 s each on 16 vCPUs (Intel Xeon)."]}